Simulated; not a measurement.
{"formula": "K2SmHoTe4", "space_group": "P2/m", "property": "effective masses", "method": {"name": "r²SCAN+rVV10 without spin–orbit coupling or phonons, as the bare bands' conductivity masses, averaged over each edge's carriers at 300 K", "program": "Our DFT code and BoltzTraP2 26.3.1", "known_error": "We have no test with 4f electrons in the core, and in our tests against HSE06 with spin–orbit coupling, r²SCAN's mean masses were 8% off for the electrons of 12 semiconductors and 13% off for the holes of nine, which were mostly too light."}, "notes": ["A carrier's mass is the harmonic mean over directions.", "The distance to the next band is the least at one k-point, among the states within 0.1 eV of the edge.", "Spin–orbit coupling on its heavy atoms can change the masses markedly.", "Real 4f levels, which are left out, can lie within the gap, and then take the place of a band edge.", "Spin–orbit coupling splits a degenerate valence top, and can make the holes' density-of-states mass lighter.", "Coordinates of k are in the reciprocal axes of the conventional cell.", "The remaining notes are on the crystal's structure and ground state.", "Sm and Ho are calculated as trivalent, with their 4f electrons held in the core, so those moments and levels are left out. Their PAW files are pslibrary's, regenerated with an added f projector that was set by agreement with VASP.", "Sm's empty 4f level may really lie below the conduction band, and narrow the gap.", "The gap in r²SCAN+rVV10 is typically 20 to 30% too narrow, by our tests.", "With spin–orbit coupling a gap in r²SCAN+rVV10 is usually too narrow, so it needn't be nearer the real one than the gap without.", "The ground state's values with spin–orbit coupling are our DFT code's without it, plus the changes that VASP finds in r²SCAN, since our DFT code can't add it with our PAW files that hold 4f electrons in the core."], "caution": "The crystal's structure or ground state is in some doubt; see the notes after the results.", "structure": {"cell": {"a": 7.766, "b": 4.482, "c": 8.507, "beta": 107.7}, "sites": [["K", "1a", 0, 0, 0], ["K", "1e", 0.5, 0.5, 0], ["Sm", "1f", 0, 0.5, 0.5], ["Ho", "1g", 0.5, 0, 0.5], ["Te", "2m", 0.2433, 0, 0.7144], ["Te", "2n", 0.2679, 0.5, 0.2884]], "relaxed_in": "r²SCAN+rVV10", "starting_structure": "a calculated one from the Alexandria database"}, "values": {"electron_mass_mₑ": 0.51, "electron_masses_by_direction_mₑ": {"along b": 0.42, "along a": 0.45, "normal to the ab plane": 0.77}, "electron_density_of_states_mass_mₑ": 1.0, "effective_density_of_conduction_states_at_300_K_per_cm3": 2.6e+19, "conduction_bottom_at": "zone-boundary point k = (0.5, 0.5, −0.5)", "distance_to_the_next_conduction_band_eV": 0.02, "hole_mass_mₑ": 0.51, "hole_masses_by_direction_mₑ": {"along a": 0.37, "along b": 0.37, "normal to the ab plane": 2.2}, "hole_density_of_states_mass_mₑ": 1.0, "effective_density_of_valence_states_at_300_K_per_cm3": 2.5e+19, "valence_top_at": "Γ", "distance_to_the_next_valence_band_eV": 0.0}, "ground_state": {"method": "r²SCAN+rVV10", "program": "our DFT code", "energy_above_hull_meV_per_atom": 2, "magnetic_order_without_4f_moments": "none"}, "notes_on_the_results": {"notes": ["The conduction band comes within 0.02 eV of its bottom at Γ too.", "Two bands meet at the valence top, to within 5 meV.", "The remaining notes are on the crystal's structure and ground state.", "The ground state's band edges weren't searched for again with spin–orbit coupling, so its gap with that may be too wide."]}, "run_times": {"this_property": ["Our DFT code, r²SCAN+rVV10 single point with band energies, 6 runs (8 atoms, 32 k-points): from 6 s (bands at 284 k-points) to 15 s (bands at 320 k-points) on 16 vCPUs, summing to 65 s.", "BoltzTraP2, band interpolation and Boltzmann transport (8 atoms, 5 bands, 645 irreducible k-points): 38 s on 4 vCPUs (AMD EPYC).", "Together these used 20 vCPU-minutes."]}}